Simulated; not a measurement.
{"formula": "Cs2Ag2PaSe4", "space_group": "C2/m", "property": "effective masses", "method": {"name": "r²SCAN+rVV10 without spin–orbit coupling or phonons, as the bare bands' conductivity masses, averaged over each edge's carriers at 300 K", "program": "The DFT code and BoltzTraP2 26.3.1"}, "notes": ["A carrier's mass is the harmonic mean over directions.", "The distance to the next band is the least at one k-point, among the states within 0.1 eV of the edge.", "The masses are averaged over magnetic domains.", "The moments are held in their order, which a real crystal may have lost at 300 K. Another order, even of nearly the same energy, can halve or double a heavy mass.", "Values are capped at 50 mₑ. A heavier mass is only rough, and the interpolation's noise can make it far too light.", "In reality an actinide's 5f bands are much changed by spin–orbit coupling and by correlation, which are left out, so the figures for any edge that is made of them are only a rough guide.", "The remaining notes are on the crystal's structure and ground state.", "Few compounds of Pa have been made, so a missing competing phase is likelier than usual.", "A partly filled 5f shell has several states in r²SCAN, and a calculation can end in one that is up to 0.1 eV per atom above the lowest, with another gap and another ranking of the magnetic orders.", "r²SCAN puts the filled 5f levels of protactinium too high and the empty ones too low, so the real gap may be much wider than r²SCAN's.", "With spin–orbit coupling a gap in r²SCAN+rVV10 is usually too narrow, so it needn't be nearer the real one than the gap without.", "r²SCAN+rVV10 can choose the wrong magnetic order, or give one to a crystal that really has none."], "caution": "Some of these results are doubtful; see the notes after them.", "values": {"electron_mass_mₑ": 4.8, "electron_masses_by_direction_mₑ": {"at 17° from c": 3.0, "along b": 4.6, "at 17° from the normal to the bc plane": 15}, "electron_density_of_states_mass_mₑ": 5.5, "effective_density_of_conduction_states_at_300_K_per_cm3": 3.2e+20, "distance_to_the_next_conduction_band_of_its_spin_eV": 0.11, "hole_mass_mₑ": "over 50", "hole_masses_by_direction_mₑ": {"along b": "over 50", "at 6° from a": "over 50", "at 6° from the normal to the ab plane": "over 50"}, "hole_density_of_states_mass_mₑ": 21, "effective_density_of_valence_states_at_300_K_per_cm3": 2.4e+21, "distance_to_the_next_valence_band_of_its_spin_eV": 0.83}, "structure": {"cell": {"a": 15.664, "b": 4.31, "c": 8.422, "beta": 108.76}, "sites": [["Cs", "4i", 0.1364, 0, 0.5688], ["Ag", "4i", 0.3173, 0, 0.0165], ["Pa", "2a", 0, 0, 0], ["Se", "4i", 0.19, 0, 0.1803], ["Se", "4i", 0.4864, 0, 0.2245]], "relaxed_in": "r²SCAN+rVV10", "starting_structure": "a calculated one from the Alexandria database"}, "ground_state": {"method": "r²SCAN+rVV10", "program": "dft", "energy_above_hull_meV_per_atom": 0, "magnetic_order": "antiferromagnetic"}, "notes_on_the_results": {"notes": ["Holes: 110 mₑ along b, 140 at 6° from a and 850 at 6° from the normal to the ab plane, with a harmonic mean of 170. Their density-of-states mass, with all bands and valleys, is 20.9 mₑ. At the edge's own wavevector, the next band of its spin lies 1.41 eV lower. Among the states within 0.1 eV of the edge, that vertical distance falls to about 0.83 eV.", "The gap of these bands, 0.80 eV, is well under HSE06's, 2.01, so their edges may be other states than the real ones, or have other shapes.", "The magnetic cell is twice as large as the crystal's primitive cell. That folds the bands, so the next band can be the same one, brought from another wavevector.", "The remaining notes are on the crystal's structure and ground state.", "The ground state's moments on protactinium are the spins alone, without the orbital moments that spin–orbit coupling brings. The real moments on protactinium, and their order, may be quite different, or they may vanish.", "The ground state's band edges weren't searched for again with spin–orbit coupling, so its gap with that may be too wide."], "on_the_method": {"known_error": "We have no test on magnets or on bands as narrow as its electrons' and holes', whose masses depend strongly on the functional, and whose real carriers often hop as small polarons."}}, "run_times": {"this_property": ["r²SCAN+rVV10 single point with band energies, 6 runs (18 atoms, 80 k-points, spin-polarised): from 50 s (bands at 1 k-point) to 3.7 min (bands at 320 k-points) on 16 vCPUs, summing to 13 min.", "BoltzTraP2, band interpolation and Boltzmann transport (18 atoms, 10 bands, 526 irreducible k-points): 5 s on 4 vCPUs (AMD EPYC).", "Together these used 3.6 vCPU-hours."]}}